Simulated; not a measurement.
{"formula": "Cs2AgBi", "space_group": "Cmcm", "property": "spin–orbit splittings at the band edges", "method": {"name": "r²SCAN with spin–orbit coupling", "program": "dft", "known_error": "In our tests on 11 semiconductors with no atom heavier than tellurium, r²SCAN's split-off energies were typically 5% under the measured ones (in Carrier and Wei, arXiv:cond-mat/0403409), while its gaps are usually too narrow, and its spin splittings have had only one test against measurement (Sakano et al., arXiv:1205.3005)."}, "notes": ["The bands, and so the gap, were made self-consistent with spin–orbit coupling, with no atom moved.", "The crystal has an inversion, which with time reversal keeps every level twofold, so no band's spins are split.", "Coordinates of k are in the reciprocal axes of the conventional cell.", "The remaining notes are on the crystal's structure and ground state.", "The gap in r²SCAN+rVV10 is typically 20 to 30% too narrow, by our tests.", "With spin–orbit coupling a gap in r²SCAN+rVV10 is usually too narrow, so it needn't be nearer the real one than the gap without."], "values": {"r²SCAN_gap_without_the_coupling_eV": 1.29, "r²SCAN_gap_with_the_coupling_eV": 1.07, "valence_top_at": "near k = (0, 0.44, 0.41)", "conduction_bottom_at": "Γ", "valence_spin_splitting_meV": 0, "valence_spin_splitting_coefficient_α_eV_Å": 0, "conduction_spin_splitting_meV": 0, "conduction_spin_splitting_coefficient_α_eV_Å": 0}, "structure": {"cell": {"a": 11.68, "b": 8.486, "c": 6.868}, "sites": [["Cs", "8g", 0.1688, 0.3394, 0.25], ["Ag", "4a", 0, 0, 0], ["Bi", "4c", 0, 0.7447, 0.25]], "relaxed_in": "r²SCAN+rVV10", "starting_structure": "a calculated one, made by putting other elements into a structure from the Materials Project or the Crystallography Open Database and relaxing it with the learned potential PET-OMat"}, "ground_state": {"method": "r²SCAN+rVV10", "program": "dft", "energy_above_hull_meV_per_atom": 0, "magnetic_order": "none"}, "notes_on_the_results": {"notes": ["Without the coupling, neither edge is a threefold level that lies clear of the other bands, so no split-off energy is given."]}, "run_times": {"this_property": ["r²SCAN single point, 2 runs (8 atoms): 6 s (36 k-points) and 12 s (128 k-points) on 4 vCPUs (AMD EPYC).", "r²SCAN single point with band energies, 2 runs (8 atoms, 36 k-points): 6 s (bands at 5 k-points) and 14 s (bands at 58 k-points) on 4 vCPUs (AMD EPYC).", "r²SCAN+SOC single point with band energies (8 atoms, 36 k-points, with a search for the band edges over many further k-points): 11 s on 16 vCPUs (AMD EPYC).", "Together these used 5.5 vCPU-minutes."]}}